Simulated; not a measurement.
{"formula": "Sr2CaPt4Ge3", "space_group": "P-4m2", "property": "electric field gradients and quadrupole couplings", "method": {"name": "r²SCAN", "program": "dft", "known_error": "These runs use's own PAW data, which differ from the ground state's."}, "notes": ["The gradients are for atoms at rest. Vzz is the tensor's principal value of largest size. A coupling is the size of eQVzz/h, for the isotope's tabulated quadrupole moment Q (Stone, IAEA, INDC(NDS)-0833, 2021). A site's number counts its element's sites in the structure's order.", "Spin–orbit coupling is left out, which can move the gradients at and beside Pt. In our tests it moved some heavy elements' by next to nothing, and Bi's in Bi₂Se₃ by over half."], "caution": "Some of these results are doubtful; see the notes after them.", "values": {"sites": {"Sr": {"Vzz_1e21_V_per_m2": 3.0, "asymmetry": 0.68, "isotope": "87Sr", "quadrupole_coupling_size_MHz": 22.1, "highest_NQR_line_MHz": 3.54}, "Ca": {"Vzz_1e21_V_per_m2": 2.73, "asymmetry": 0.0, "isotope": "43Ca", "quadrupole_coupling_size_MHz": 2.7, "highest_NQR_line_MHz": 0.578}, "Pt1": {"Vzz_1e21_V_per_m2": 12.5, "asymmetry": 0.0, "Vzz_axis": "along c"}, "Pt2": {"Vzz_1e21_V_per_m2": 5.02, "asymmetry": 0.0, "Vzz_axis": "along c"}, "Pt3": {"Vzz_1e21_V_per_m2": 42.9, "asymmetry": 0.05, "Vzz_axis": "at right angles to c"}, "Ge1": {"Vzz_1e21_V_per_m2": 3.49, "asymmetry": 0.0, "isotope": "73Ge", "quadrupole_coupling_size_MHz": 16.5, "highest_NQR_line_MHz": 2.76}, "Ge2": {"Vzz_1e21_V_per_m2": -3.2, "asymmetry": 0.04, "isotope": "73Ge", "quadrupole_coupling_size_MHz": 15.2, "highest_NQR_line_MHz": 2.53}}}, "structure": {"cell": {"a": 4.389, "c": 10.869}, "sites": [["Sr", "2g", 0, 0.5, 0.2648], ["Ca", "1a", 0, 0, 0], ["Pt", "1c", 0.5, 0.5, 0.5], ["Pt", "1d", 0, 0, 0.5], ["Pt", "2g", 0, 0.5, 0.844], ["Ge", "1b", 0.5, 0.5, 0], ["Ge", "2g", 0, 0.5, 0.6181]], "relaxed_in": "r²SCAN", "starting_structure": "a calculated one from the Alexandria database"}, "ground_state": {"method": "r²SCAN", "program": "dft", "energy_above_hull_meV_per_atom": 102, "magnetic_order": "none"}, "notes_on_the_results": {"notes": ["By Löwdin's projections in the DFT code, Pt1's d orbitals hold 9.03 electrons, and dxy + dx²−y² − (dxz + dyz)/2 − dz² is −0.08, with z along the axis of Vzz; Pt2's d orbitals hold 9.02 electrons, and dxy + dx²−y² − (dxz + dyz)/2 − dz² is −0.02, with z along the axis of Vzz; Pt3's d orbitals hold 9.10 electrons, and dxy + dx²−y² − (dxz + dyz)/2 − dz² is −0.08, with z along the axis of Vzz. These counts move charge from anions to cations, so they compare only between sites with like neighbours, and to about 0.03 electron. A positive imbalance makes Vzz more positive, but uneven p orbitals, which aren't counted, often outweigh it.", "The gradient at Pt1, Pt2 and Pt3 is what is left of large parts that cancel.", "At Sr, Ca, Ge1 and Ge2, a coarser mesh of k-points may change the gradient by up to a quarter, or by 0.04 × 10²¹ V/m² where it is small.", "We haven't compared a gradient at Pt1, Pt2 and Pt3 with measurement, so the known error doesn't cover it."]}, "run_times": {"this_property": ["r²SCAN single point with electric field gradients (10 atoms, 1,960 k-points): 2.5 min on 4 vCPUs (Intel Xeon).", "r²SCAN single point with electric field gradients on a coarser k-mesh as a check (10 atoms, 968 k-points): 2.5 min on 4 vCPUs (Intel Xeon).", "r²SCAN single point (10 atoms, 432 k-points): 43 s on 4 vCPUs (Intel Xeon).", "Together these used 23 vCPU-minutes."]}}